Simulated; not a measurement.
{"formula": "HfSnS2", "space_group": "R-3m", "property": "optical response and colour of a metal", "method": {"name": "r²SCAN", "program": "dft", "known_error": "In our tests on 21 metals, its reflectance near 633 nm missed the measured one by 4 percentage points in the median, but by 19 to 28 in copper, TiN and AuAl₂, and in an earlier test by 38 in VN."}, "notes": ["The spectrum is that of independent particles, without local fields or spin–orbit coupling. The free electrons' damping isn't calculated, but taken as 0.1 eV. The transitions between bands are smeared by 0.1 eV, and their lifetimes, which would smooth peaks and dips, are left out.", "The lowest plasmon is taken as the first energy at which ε₁ rises through zero with an ε₂ under 2, or under 5 if that zero is sharp. The strongest peak of energy loss can lie far higher."], "values": {"unscreened_plasma_energy_of_free_electrons_eV": 5.29, "least_unscreened_plasma_energy_over_polarisations_eV": 3.61, "polarisation_of_plasmon_and_onset": "across c", "lowest_plasmon_eV": 2.58, "interband_onset_eV": null, "width_of_clear_window_above_plasmon_eV": 0.0, "reflectance_percent": {"450 nm": 30, "550 nm": 49, "633 nm": 48, "650 nm": 49}, "permittivity_at_633_nm": {"ε1": -2.5, "ε2": 6.9}, "dip_in_reflectance": {"wavelength_nm": 470, "reflectance_percent": 26}, "interband_ε2": {"0.5 eV": 14, "0.75 eV": 17, "1 eV": 9.9, "1.25 eV": 9.2, "1.5 eV": 9.5, "2 eV": 6.5, "3 eV": 8.7, "5 eV": 5.3}, "plasmonic_quality_−ε1/ε2_at_633_nm": 0.37, "colour_CIELAB": {"L*": 74, "a*": -1, "b*": 18, "C*": 19}, "sunlight_absorbed_by_an_opaque_piece_percent": 46, "daylight_through_a_10_nm_film_percent": 51, "width_of_hyperbolic_range_eV": 0.14, "absorption_of_a_small_sphere_in_water_um2_per_um3": {"400 to 700 nm": 25, "700 to 1350 nm": 9.0}, "mean_interband_ε2_from_800_to_2500_nm": 12}, "structure": {"cell": {"a": 3.535, "c": 26.303}, "sites": [["Hf", "3a", 0, 0, 0], ["Sn", "3b", 0, 0, 0.5], ["S", "6c", 0, 0, 0.3909]], "relaxed_in": "r²SCAN", "starting_structure": "a calculated one from the Alexandria database"}, "ground_state": {"method": "r²SCAN", "program": "dft", "energy_above_hull_meV_per_atom": 144, "magnetic_order": "none"}, "notes_on_the_results": {"notes": ["A reflectance is a flat surface's at normal incidence, and the colour is that of its mirror reflection in daylight. They and ε are means over polarisations. The film is free-standing, and the sunlight is AM1.5G. The sphere is far smaller than the wavelength, and a value for a range is a mean over photon energy. The dip is the lowest clear local minimum from 390 to 750 nm, and its place is only rough.", "The crystal is so anisotropic that the film is calculated from the whole tensor of ε, and not from its mean. The film's value is the daylight that passes through flat grains which are much wider than the wavelength, averaged over all their orientations, for unpolarised light that falls face on. A single crystal 10 nm thick would pass 45 to 58%, depending on its orientation. A film whose grains are far smaller than its thickness would pass 52%, by Bruggeman's effective medium. We haven't tested either model of the grains against a measured film, and grains of a size between them can give a value outside both.", "The free electrons' plasma energy is 5.29 eV (6.0 across c and 3.6 along c). The plasmon is given for light polarised across c, where the crystal conducts best. With the transitions between bands, the lowest plasmon lies at 2.58 eV, where that polarisation's ε₁ rises through zero and ε₂, with the free electrons' part, is 3.7. With such a loss a zero counts only if its width is under a fifth of its energy, and this one's width is 0.39 eV. By axis, the lowest plasmons are: 2.58 eV across c and none under 8 eV (a zero at 1.08 eV is too damped) along c.", "Up to 8 eV, the mean ε₂ of the transitions between bands has local peaks of 18 at 0.8 eV, 8.9 at 3.0 eV, 9.3 at 5.9 eV and 6.3 at 7.7 eV. For light polarised across c, the ε₂ of the transitions between bands is already over 1 at 0.3 eV, the lowest energy that is looked at, so no onset is given. It is over 1 at the plasmon, so no clear window, in which it would stay under 1, opens there.", "At 633 nm, by axis, ε is −6.9 + 8.6i across c and 6.1 + 3.6i along c. Depending on the polarisation, it reflects 61% across c and 22% along c, a contrast of 39 points.", "Between 0.5 and 5 eV, a small sphere of it in water absorbs with its most prominent peak at 2.40 eV, where its cross-section for each volume is 44 μm² per μm³ and ε is −2.9 + 4.0i for the polarisation that absorbs most. The sphere's plasmon needs ε₁ near −3.5 and a small ε₂.", "From 2.12 eV to 2.26 eV the crystal is hyperbolic: ε₁ is negative for one polarisation and positive for another, and in both larger in size than ε₂. The loss matters least at 2.20 eV, where ε is −5.8 + 5.5i across c and 7.6 + 3.5i along c. Its lower end is set by the negative ε₁, and just beyond it ε is −6.8 + 6.8i across c. Its upper end is set by the negative ε₁, and just beyond it ε is −4.8 + 4.8i across c."]}, "run_times": {"this_property": ["r²SCAN single point with independent-particle optics (4 atoms, 722 k-points, 361-point k-mesh for the optics, 60 bands, k·p interpolation between the k-points): 60 s on 4 vCPUs (Intel Xeon)."]}}